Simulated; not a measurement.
{"formula": "NH4WCl6", "space_group": "C2/c", "property": "magnetic ordering temperature, exchange couplings and magnons", "method": {"name": "r²SCAN+U+rVV10 (U = 3 eV on W) fit to collinear orders' energies, with a classical Monte Carlo", "program": "The DFT code and UppASD 6.0.2", "known_error": "On oxides and fluorides with a U it was mostly too low, and came within a quarter of the measured ordering temperature for 7 of 9 in our first test but only 1 of 11 in a second, where it gave 0.1 to 2 times the measured one, and it was far too high for a ferromagnetic iodide."}, "notes": ["These values belong to the calculated collinear order, which may well not be the real one, and another order would have others.", "The couplings are from the energies of collinear orders, with the relaxed crystal held. 14 runs were made, in cells of up to 48 atoms. The k-meshes have 12 to 24 points.", "The model leaves out anisotropy, which can hold a collinear order against a small gain.", "The Curie–Weiss temperature is much rougher than an ordering temperature, and can have the wrong sign where couplings compete.", "A coupling's neighbours are the number of such pairs that an atom of its first site has, on average.", "With the same couplings, quantum spins S would have mean-field and Curie–Weiss temperatures (S + 1)/S times as large as these classical ones.", "With a U the couplings and magnons may still be too strong. Classical spins order too low, which can hide that in the temperature.", "The values leave out spin–orbit coupling.", "The remaining notes are on the crystal's structure and ground state.", "The magnetic orders were compared without spin–orbit coupling, which is strong on W, and can change which is lowest.", "r²SCAN+U+rVV10 can choose the wrong magnetic order, or give one to a crystal that really has none.", "A U can give moments to a compound with one d electron that really has none, as it does the metal SrVO₃, and VO₂, whose ions really pair."], "caution": "Some of these results are doubtful; see the notes after them.", "structure": {"cell": {"a": 11.638, "b": 6.186, "c": 11.819, "beta": 100.68}, "sites": [["N", "4e", 0, 0.1052, 0.25], ["H", "8f", 0.0309, -0.0101, 0.8199], ["H", "8f", 0.0669, 0.2002, 0.2315], ["W", "4c", 0.25, 0.25, 0], ["Cl", "8f", 0.0795, 0.3985, 0.8963], ["Cl", "8f", 0.147, 0.0618, 0.5336], ["Cl", "8f", 0.2099, 0.4081, 0.17]], "relaxed_in": "r²SCAN+U+rVV10 (U = 3 eV on W)", "starting_structure": "a measured one from the Crystallography Open Database"}, "values": {"neel_temperature_K": null, "mean_field_temperature_K": null, "curie_weiss_temperature_K": -0.78, "model_keeps_the_order": false, "magnon_bandwidth_meV": null, "mean_spins_with_what_they_induce_μB": {"W": 1.0}, "chief_couplings": [{"pair": "W–W", "distance_Å": 6.19, "neighbours": 2, "spins": "parallel", "J_meV": 0.21}, {"pair": "W–W", "distance_Å": 6.59, "neighbours": 2, "spins": "parallel", "J_meV": -0.18}, {"pair": "W–W", "distance_Å": 6.59, "neighbours": 2, "spins": "parallel", "J_meV": 0.09}, {"pair": "W–W", "distance_Å": 6.67, "neighbours": 4, "spins": "opposed", "J_meV": -0.1}, {"pair": "W–W", "distance_Å": 7.49, "neighbours": 2, "spins": "opposed", "J_meV": 0.01}, {"pair": "W–W", "distance_Å": 9.03, "neighbours": 2, "spins": "opposed", "J_meV": -0.04}]}, "ground_state": {"method": "r²SCAN+U+rVV10", "program": "dft", "energy_above_hull_meV_per_atom": 0, "magnetic_order": "antiferromagnetic", "kind_of_order_is_decided_in_this_method": false}, "notes_on_the_results": {"notes": ["They are fitted to E = −Σ J e·e over pairs of unit vectors, so a positive J favours parallel spins. There are 6 couplings, out to 9.0 Å, which take in those of longer bonds. The fit misses the energies by 0.00 meV per spin, where those energies span 0.74 meV per spin. One of the orders lies 0.14 meV per spin below the calculated order.", "All of one atom's couplings add up to: W +0.67 meV. In such a sum each counts as positive where it favours this order. In the model, parallel spins lie 0.44 meV per spin above this order, with the structure held.", "Cooled in UppASD, the model ends in another collinear order, 0.14 meV per spin below this order. That gain is 28.9% of the cooled state's energy. In that state the W–W pairs at 6.59 Å that are parallel in this order have a mean cosine of −1.00, and the W–W pairs at 9.03 Å that are opposed in this order have a mean cosine of +1.00.", "In a classical Monte Carlo (UppASD) the cooled state orders at 2.4 K, against 3.7 K in mean field. Since that state isn't the collinear order that was calculated, neither of its temperatures is given as a value.", "The remaining notes are on the crystal's structure and ground state.", "The magnetic order is undecided, since the lowest states are too close to rank with confidence.", "The gap depends on the order: in r²SCAN+U+rVV10 and on the same k-points, another state, with a net moment of 1.0 μB per formula unit, has a gap that is 0.14 eV narrower.", "The gap in r²SCAN+U+rVV10 may be too narrow, but a U on Mo or W can also open a gap in a crystal that is really a metal."]}, "run_times": {"this_property": ["r²SCAN+U+rVV10 single point, 14 runs (spin-polarised): from 8 s (24 atoms, 24 k-points) to 39 s (48 atoms, 16 k-points) on 16 vCPUs (AMD EPYC), summing to 4.3 min.", "UppASD, classical Heisenberg Monte Carlo temperature scan with the model's ground state (2 spins and 14 couplings per cell, supercells of some thousands of spins): 24 s on 16 vCPUs (Intel Xeon).", "Together these used 75 vCPU-minutes."]}}